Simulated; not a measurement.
{"formula": "Ta2TeO8", "space_group": "C2/m", "property": "infrared spectrum", "method": {"name": "r²SCAN, from the harmonic vibrations at Γ and the Born charges", "program": "dft", "known_error": "In our tests of r²SCAN on 200 measured infrared and Raman lines of 41 crystals, half of the frequencies were within 1.6% and nine in ten within 7%, soft ones worst, but no intensity was compared with a measurement."}, "notes": ["By symmetry, the optical modes are 9Ag + 6Bg, seen in Raman spectra alone; and 6Au + 9Bu, seen in infrared spectra alone.", "Only a few kinds of bond are examined in naming a mode's motion, so it may also stretch others.", "The lines are at their harmonic, transverse frequencies, and a negative one is imaginary. Stability away from Γ wasn't calculated. Intensities are areas, averaged over directions and for a mole of the formula as it's written. A relative one has the largest as 100, and is null where symmetry forbids the line. Brackets give the direction of the field that is absorbed. Only the main shares of the kinetic energy are given.", "The values leave out spin–orbit coupling.", "The remaining notes are on the crystal's structure and ground state.", "In a wide-gap oxide of Ti, V, Nb, Ta, Mo or W, the gap in r²SCAN is typically 0 to 15% below the measured edge of absorption, by our tests."], "caution": "Some of these results are doubtful; see the notes after them.", "structure": {"cell": {"a": 9.013, "b": 5.948, "c": 6.059, "beta": 98.52}, "sites": [["Ta", "4i", 0.3807, 0, 0.2969], ["Te", "2a", 0, 0, 0], ["O", "4i", 0.1634, 0, 0.2338], ["O", "4i", 0.3911, 0, 0.6044], ["O", "8j", 0.0985, 0.2249, 0.8501]], "relaxed_in": "r²SCAN", "starting_structure": "a calculated one from the Alexandria database"}, "values": {"infrared_active_lines": 15, "strongest_line_cm-1": null, "as_calculated_for_the_unstable_structure": {"strongest_line_cm-1": 771, "its_intensity_km_per_mol": 3204, "total_intensity_km_per_mol": 12621, "highest_polar_longitudinal_frequency_cm-1": 970, "lines": [{"frequency_cm-1": -39, "symmetry": "Bg", "relative_intensity": null, "raman_active": true, "kinetic_energy": "O 76%, Ta 24%"}, {"frequency_cm-1": 137, "symmetry": "Ag", "relative_intensity": null, "raman_active": true, "kinetic_energy": "Ta 79%, O 21%"}, {"frequency_cm-1": 172, "symmetry": "Bu (⊥ b)", "relative_intensity": 6, "raman_active": false, "kinetic_energy": "O 39%, Te 34%, Ta 27%"}, {"frequency_cm-1": 178, "symmetry": "Bg", "relative_intensity": null, "raman_active": true, "kinetic_energy": "O 89%"}, {"frequency_cm-1": 190, "symmetry": "Au (∥ b)", "relative_intensity": 0, "raman_active": false, "kinetic_energy": "O 88%"}, {"frequency_cm-1": 195, "symmetry": "Bg", "relative_intensity": null, "raman_active": true, "kinetic_energy": "O 84%, Ta 16%"}, {"frequency_cm-1": 206, "symmetry": "Ag", "relative_intensity": null, "raman_active": true, "kinetic_energy": "Ta 59%, O 41%"}, {"frequency_cm-1": 209, "symmetry": "Bu (⊥ b)", "relative_intensity": 10, "raman_active": false, "kinetic_energy": "O 35%, Te 35%, Ta 31%"}, {"frequency_cm-1": 232, "symmetry": "Au (∥ b)", "relative_intensity": 0, "raman_active": false, "kinetic_energy": "O 85%"}, {"frequency_cm-1": 250, "symmetry": "Ag", "relative_intensity": null, "raman_active": true, "kinetic_energy": "O 51%, Ta 49%"}, {"frequency_cm-1": 255, "symmetry": "Bg", "relative_intensity": null, "raman_active": true, "kinetic_energy": "O 58%, Ta 42%"}, {"frequency_cm-1": 263, "symmetry": "Bu (⊥ b)", "relative_intensity": 34, "raman_active": false, "kinetic_energy": "O 90%"}, {"frequency_cm-1": 293, "symmetry": "Au (∥ b)", "relative_intensity": 35, "raman_active": false, "kinetic_energy": "O 77%, Te 20%"}, {"frequency_cm-1": 366, "symmetry": "Ag", "relative_intensity": null, "raman_active": true, "kinetic_energy": "O 99%"}, {"frequency_cm-1": 366, "symmetry": "Au (∥ b)", "relative_intensity": 1, "raman_active": false, "kinetic_energy": "O 82%"}, {"frequency_cm-1": 370, "symmetry": "Au (∥ b)", "relative_intensity": 0, "raman_active": false, "kinetic_energy": "O 52%, Te 29%, Ta 19%"}, {"frequency_cm-1": 378, "symmetry": "Bu (⊥ b)", "relative_intensity": 27, "raman_active": false, "kinetic_energy": "O 55%, Te 43%"}, {"frequency_cm-1": 416, "symmetry": "Bu (⊥ b)", "relative_intensity": 22, "raman_active": false, "kinetic_energy": "O 67%, Te 31%"}, {"frequency_cm-1": 420, "symmetry": "Bg", "relative_intensity": null, "raman_active": true, "kinetic_energy": "O 97%"}, {"frequency_cm-1": 435, "symmetry": "Ag", "relative_intensity": null, "raman_active": true, "kinetic_energy": "O 98%"}, {"frequency_cm-1": 472, "symmetry": "Bu (⊥ b)", "relative_intensity": 16, "raman_active": false, "kinetic_energy": "O 89%", "motion": "stretches Ta–O"}, {"frequency_cm-1": 538, "symmetry": "Ag", "relative_intensity": null, "raman_active": true, "kinetic_energy": "O 97%", "motion": "stretches Ta–O"}, {"frequency_cm-1": 673, "symmetry": "Ag", "relative_intensity": null, "raman_active": true, "kinetic_energy": "O 99%", "motion": "stretches Ta–O and Te–O"}, {"frequency_cm-1": 705, "symmetry": "Bu (⊥ b)", "relative_intensity": 69, "raman_active": false, "kinetic_energy": "O 92%", "motion": "stretches Ta–O"}, {"frequency_cm-1": 706, "symmetry": "Bg", "relative_intensity": null, "raman_active": true, "kinetic_energy": "O 96%", "motion": "stretches Ta–O and Te–O"}, {"frequency_cm-1": 749, "symmetry": "Bu (⊥ b)", "relative_intensity": 61, "raman_active": false, "kinetic_energy": "O 95%", "motion": "stretches Te–O and Ta–O"}, {"frequency_cm-1": 749, "symmetry": "Ag", "relative_intensity": null, "raman_active": true, "kinetic_energy": "O 94%", "motion": "stretches Ta–O"}, {"frequency_cm-1": 771, "symmetry": "Au (∥ b)", "relative_intensity": 100, "raman_active": false, "kinetic_energy": "O 95%", "motion": "stretches Ta–O and Te–O"}, {"frequency_cm-1": 931, "symmetry": "Bu (⊥ b)", "relative_intensity": 11, "raman_active": false, "kinetic_energy": "O 97%", "motion": "stretches Ta–O and Te–O"}, {"frequency_cm-1": 967, "symmetry": "Ag", "relative_intensity": null, "raman_active": true, "kinetic_energy": "O 99%", "motion": "stretches Ta–O and Te–O"}]}}, "ground_state": {"method": "r²SCAN", "program": "dft", "energy_above_hull_meV_per_atom": 89, "magnetic_order": "none"}, "notes_on_the_results": {"notes": ["No line or strength counts as a value, since the structure is unstable.", "The Born charges, as means over directions and each element's atoms, are 5.33 for Ta, 6.97 for Te and −2.20 for O. A line's dipole needn't follow from the mean Born charges, since their principal values run from 4.21 to 6.95 for Ta and from −4.63 to −0.64 for O.", "An imaginary frequency means that in r²SCAN the crystal would distort along that vibration. Moving the atoms along the vibration at 39i cm⁻¹ would lower the space group to P-1."]}, "run_times": {"this_property": ["r²SCAN DFPT Γ-point phonons, permittivity and Born charges with their ground state (11 atoms, 60 k-points, further k-points of its own for the field's response): 15 s on 16 vCPUs (Intel Xeon)."]}}